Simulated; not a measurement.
{"material": "Pb(111) on GaPO₄(01−12) (berlinite structure)", "family": "metal films on oxides and halides", "design": {"metal": "Pb(111)", "substrate": "GaPO4(01-12)"}, "interface": "Pb(111) on GaPO₄(01−12) (berlinite structure)", "metal_structure": "fcc", "model": "A clean film on a clean face, at 0 K. It is strained to a common cell with at least six of its atoms to a layer, and never to a smaller one or a multiple of that, even where the two lattices match, so it usually meets the face at many different sites. The work of adhesion is the work to part them, or twice the metal's surface energy if that is less. The contact angle follows from it by the Young–Dupré equation.", "method": "r²SCAN+rVV10 with PAW at 450 eV, in the DFT code. The learned potential PET-MAD searched for the face's reconstruction and the film's placing, and DFT relaxed the lowest that it found, with the ceramic's lower half held and the film's outer layers rigid. There is no dipole correction. Each material's crystal and surface energy, and an insulator's band edges, were calculated once beforehand, and aren't among this design's timed runs.", "check_against_measurements": {"summary": "The work of adhesion was compared with published wetting, mostly read at second hand (Harding 1970, Ogino 1973, Li 1992, Gladkikh 2015, and others). Nearly all is of liquid drops, whose works were divided by 0.78, the median ratio of the liquids' measured tensions to the calculated surface energies. On 46 pairs, changes were 0.73 J/m² off, against 0.84 for predicting none, but changes of substrate alone were no better than predicting none, and Fe, Co and Ni on silica came out about 1 J/m² too low. So the least change is supported only for a change of metal. A single contact angle, fitted to all pairs, does better, at 0.60. Pairs that reacted in the laboratory were left out, though some are allowed here, such as Ti on MgO. The angle was not scored, and the height and the barrier are unchecked. Three pairs that were found later, on Y₂O₃ and BaTiO₃, were missed by 0.4 to 0.6 J/m², and leave those figures nearly as they are. Only 16 of the listed crystals were compared, so the rest are unchecked, as are films of Sb, Bi and compounds.", "properties": {"work of adhesion": {"bar": "missed, with an error in a change of 0.73 J/m² where at most 0.45 was allowed, and 73% of signs right where 80% were needed", "least_change_taken_as_resolved": "0.8 J/m²"}}, "failed": {"a work of adhesion's change between two substrates": "an error in a change of 0.68 J/m², against a bar of 0.45 and 0.60 for predicting no change"}}, "warnings": ["To fit the cell, the film is strained by over 7% in one direction, far more than a thick film would hold. The work to part is that strained film's, while the metal's surface energy, which sets the contact angle and caps the work of adhesion, is the unstrained one."], "work_of_adhesion_J_per_m2": 0.49, "work_to_part_J_per_m2": 0.49, "work_to_part_before_sides_relax_J_per_m2": 1.17, "work_to_part_by_PET_MAD_J_per_m2": 0.21, "given_back_as_sides_relax_J_per_m2": {"film": 0.07, "ceramic": 0.61}, "contact_angle_degrees": 86, "metal_surface_energy_J_per_m2": 0.47, "ceramic_surface_energy_mean_of_both_faces_J_per_m2": 1.03, "first_layer_above_highest_ceramic_atom_angstrom": 2.24, "first_layer_to_nearest_ceramic_atom": {"Pb–O": {"least_angstrom": 2.3, "mean_angstrom": 3.23, "film_atoms": 13, "film_atoms_near_the_least": 2, "near_means_within_angstrom": 0.35}, "Pb–Ga": {"least_angstrom": 2.76, "mean_angstrom": 4.07, "film_atoms": 13, "film_atoms_near_the_least": 2, "near_means_within_angstrom": 0.35}, "Pb–P": {"least_angstrom": 3.34, "mean_angstrom": 4.16, "film_atoms": 13, "film_atoms_near_the_least": 2, "near_means_within_angstrom": 0.35}}, "in_the_top_angstrom_of_a_cell_of_the_bare_face": "5 O", "area_angstrom2": 134.3, "film_principal_strains": [0.0629, -0.0856], "angle_as_laid_between_film_shortest_in_plane_bond_and_face_shortest_repeat_degrees": 17.6, "k_mesh": [3, 2, 1], "electron_barrier_with_HSE06_edges_eV": 2.42, "ceramic_HSE06_gap_on_its_mesh_eV": 6.73, "barrier_range_over_the_middle_atoms_eV": 0.57, "barrier_definition": "The bulk's HSE06 conduction edge, lined up on the electrostatic potential at the slab's middle atoms, less the slab's r²SCAN+rVV10 Fermi level. The range is the span of those atoms' line-ups. That span is between single sites of a thin, relaxed slab, and isn't the mean's error. In 173 test designs the innermost atoms alone moved the mean by at most about 0.25 eV.", "bulk_HSE06_and_r2SCAN_edges_seconds_on_16_CPUs": 39, "crystals": ["GaPO₄ is indexed in P3121, with a = 4.845 Å, c = 11.027 Å, as DFT relaxed it. It started from the Crystallography Open Database's entry 1518035, which PET-MAD relaxed first."], "structure_relaxed_by_PET_MAD": {"cell_angstrom": [[-9.69, 0.0, 0.0], [-4.845, -13.857, 0.0], [0.0, 0.0, 31.39]], "elements": ["O", "O", "O", "O", "O", "O", "O", "O", "Ga", "Ga", "P", "P", "O", "O", "O", "O", "Ga", "Ga", "P", "P", "O", "O", "O", "O", "P", "P", "Ga", "Ga", "O", "O", "O", "O", "O", "O", "O", "O", "O", "O", "O", "O", "O", "O", "O", "O", "Ga", "Ga", "P", "P", "O", "O", "O", "O", "Ga", "Ga", "P", "P", "O", "O", "O", "O", "P", "P", "Ga", "Ga", "O", "O", "O", "O", "O", "O", "O", "O", "O", "O", "O", "O", "O", "O", "O", "O", "Ga", "Ga", "P", "P", "O", "O", "O", "O", "Ga", "Ga", "P", "P", "O", "O", "O", "O", "P", "P", "Ga", "Ga", "O", "O", "O", "O", "O", "O", "O", "O", "Pb", "Pb", "Pb", "Pb", "Pb", "Pb", "Pb", "Pb", "Pb", "Pb", "Pb", "Pb", "Pb", "Pb", "Pb", "Pb", "Pb", "Pb", "Pb", "Pb", "Pb", "Pb", "Pb", "Pb", "Pb", "Pb", "Pb", "Pb", "Pb", "Pb", "Pb", "Pb", "Pb", "Pb", "Pb", "Pb", "Pb", "Pb", "Pb", "Pb", "Pb", "Pb", "Pb", "Pb", "Pb", "Pb", "Pb", "Pb", "Pb", "Pb", "Pb", "Pb"], "positions_angstrom": [[-6.267, -1.222, 5.5], [-1.422, -1.222, 5.5], [-7.199, -8.478, 5.709], [-12.044, -8.478, 5.709], [-6.339, -6.122, 6.13], [-11.184, -6.122, 6.13], [-8.979, -12.791, 6.092], [-13.824, -12.791, 6.092], [-6.093, -9.765, 6.609], [-10.938, -9.765, 6.609], [-7.11, -2.23, 6.325], [-2.265, -2.23, 6.325], [-7.501, -3.582, 5.687], [-2.656, -3.582, 5.687], [-6.986, -11.351, 6.592], [-11.831, -11.351, 6.592], [-4.95, -0.488, 6.599], [-9.795, -0.488, 6.599], [-6.881, -7.408, 6.788], [-11.726, -7.408, 6.788], [-6.114, -2.76, 7.419], [-1.269, -2.76, 7.419], [-9.23, -10.346, 6.568], [-4.385, -10.346, 6.568], [-8.465, -11.621, 6.932], [-13.31, -11.621, 6.932], [-6.434, -4.553, 7.031], [-11.279, -4.553, 7.031], [-8.344, -1.556, 6.93], [-3.499, -1.556, 6.93], [-5.805, -8.182, 7.597], [-10.65, -8.182, 7.597], [-8.067, -6.995, 7.692], [-3.222, -6.995, 7.692], [-6.002, -0.012, 8.04], [-1.157, -0.012, 8.04], [-8.584, -11.942, 8.437], [-13.429, -11.942, 8.437], [-5.961, -5.197, 8.71], [-10.806, -5.197, 8.71], [-9.041, -3.606, 9.437], [-4.196, -3.606, 9.437], [-6.501, -10.238, 9.442], [-11.346, -10.238, 9.442], [-8.364, -7.384, 9.5], [-3.519, -7.384, 9.5], [-5.938, -0.452, 9.506], [-1.093, -0.452, 9.506], [-6.674, -1.775, 9.761], [-1.829, -1.775, 9.761], [-9.314, -8.895, 9.894], [-4.469, -8.895, 9.894], [-7.497, -11.7, 9.899], [-12.342, -11.7, 9.899], [-5.082, -4.771, 9.899], [-9.927, -4.771, 9.899], [-9.314, -0.648, 9.904], [-4.469, -0.648, 9.904], [-6.694, -7.782, 10.165], [-11.536, -7.781, 10.159], [-5.924, -9.082, 10.305], [-10.768, -9.082, 10.306], [-8.363, -2.159, 10.324], [-3.52, -2.159, 10.326], [-6.516, -13.177, 10.419], [-11.362, -13.177, 10.415], [-9.004, -5.91, 10.319], [-4.16, -5.91, 10.319], [-5.973, -4.44, 11.123], [-10.813, -4.438, 11.126], [-8.594, -11.46, 11.371], [-13.432, -11.463, 11.378], [-5.963, -9.5, 11.824], [-10.816, -9.498, 11.825], [-8.103, -2.538, 12.139], [-3.252, -2.538, 12.142], [-5.773, -1.518, 12.226], [-0.929, -1.505, 12.232], [-8.574, -7.677, 12.107], [-3.707, -7.679, 12.089], [-5.938, -5.019, 12.855], [-10.769, -5.004, 12.862], [-8.409, -11.835, 12.847], [-13.24, -11.841, 12.853], [-9.188, -13.088, 13.252], [-14.039, -13.078, 13.265], [-6.856, -6.49, 13.535], [-11.697, -6.476, 13.529], [-4.571, -9.087, 12.94], [-9.443, -9.078, 12.97], [-6.907, -2.215, 13.041], [-2.061, -2.205, 13.046], [-6.927, -12.113, 13.153], [-11.763, -12.132, 13.159], [-9.074, -5.464, 13.376], [-4.231, -5.464, 13.345], [-8.355, -6.818, 13.381], [-3.501, -6.81, 13.357], [-6.044, -13.704, 13.035], [-10.88, -13.725, 13.053], [-8.842, -10.626, 13.708], [-3.966, -10.618, 13.706], [-6.446, -3.502, 13.757], [-1.595, -3.487, 13.765], [-7.155, -1.092, 14.098], [-2.321, -1.072, 14.091], [-8.951, -7.819, 14.425], [-4.103, -7.818, 14.393], [-13.629, -7.654, 17.155], [-10.29, -6.578, 17.144], [-16.616, -5.51, 17.166], [-13.23, -4.462, 17.135], [-13.905, -10.846, 17.088], [-10.57, -9.79, 17.138], [-16.943, -8.717, 17.095], [-14.288, -14.049, 17.141], [-10.938, -12.981, 17.154], [-17.268, -11.93, 17.104], [-14.73, -17.245, 17.051], [-21.025, -16.171, 17.025], [-17.626, -15.126, 16.975], [-15.579, -7.274, 19.958], [-12.22, -6.204, 19.966], [-8.885, -5.136, 19.908], [-15.179, -4.082, 19.877], [-15.871, -10.48, 19.87], [-12.531, -9.424, 19.93], [-9.196, -8.346, 19.907], [-16.286, -13.678, 19.884], [-12.921, -12.615, 19.924], [-19.234, -11.553, 19.904], [-16.656, -16.87, 19.876], [-13.287, -15.818, 19.88], [-19.624, -14.754, 19.872], [-17.194, -6.976, 23.03], [-13.84, -5.91, 23.03], [-10.486, -4.845, 23.03], [-7.132, -3.779, 23.03], [-17.567, -10.174, 23.03], [-14.213, -9.108, 23.03], [-10.859, -8.042, 23.03], [-17.94, -13.372, 23.03], [-14.586, -12.306, 23.03], [-11.232, -11.24, 23.03], [-18.312, -16.57, 23.03], [-14.958, -15.504, 23.03], [-11.604, -14.438, 23.03], [-12.971, -7.687, 25.89], [-9.616, -6.621, 25.89], [-15.952, -5.555, 25.89], [-12.598, -4.489, 25.89], [-13.343, -10.885, 25.89], [-9.989, -9.819, 25.89], [-16.325, -8.753, 25.89], [-13.716, -14.082, 25.89], [-10.362, -13.017, 25.89], [-16.698, -11.951, 25.89], [-14.089, -17.28, 25.89], [-20.424, -16.214, 25.89], [-17.07, -15.148, 25.89]]}, "structure_relaxed_by_DFT": {"cell_angstrom": [[-9.69, 0.0, 0.0], [-4.845, -13.857, 0.0], [0.0, 0.0, 31.39]], "elements": ["O", "O", "O", "O", "O", "O", "O", "O", "Ga", "Ga", "P", "P", "O", "O", "O", "O", "Ga", "Ga", "P", "P", "O", "O", "O", "O", "P", "P", "Ga", "Ga", "O", "O", "O", "O", "O", "O", "O", "O", "O", "O", "O", "O", "O", "O", "O", "O", "Ga", "Ga", "P", "P", "O", "O", "O", "O", "Ga", "Ga", "P", "P", "O", "O", "O", "O", "P", "P", "Ga", "Ga", "O", "O", "O", "O", "O", "O", "O", "O", "O", "O", "O", "O", "O", "O", "O", "O", "Ga", "Ga", "P", "P", "O", "O", "O", "O", "Ga", "Ga", "P", "P", "O", "O", "O", "O", "P", "P", "Ga", "Ga", "O", "O", "O", "O", "O", "O", "O", "O", "Pb", "Pb", "Pb", "Pb", "Pb", "Pb", "Pb", "Pb", "Pb", "Pb", "Pb", "Pb", "Pb", "Pb", "Pb", "Pb", "Pb", "Pb", "Pb", "Pb", "Pb", "Pb", "Pb", "Pb", "Pb", "Pb", "Pb", "Pb", "Pb", "Pb", "Pb", "Pb", "Pb", "Pb", "Pb", "Pb", "Pb", "Pb", "Pb", "Pb", "Pb", "Pb", "Pb", "Pb", "Pb", "Pb", "Pb", "Pb", "Pb", "Pb", "Pb", "Pb"], "positions_angstrom": [[-6.267, -1.222, 5.5], [-1.422, -1.222, 5.5], [-7.199, -8.478, 5.709], [-12.044, -8.478, 5.709], [-6.339, -6.122, 6.13], [-11.184, -6.122, 6.13], [-8.979, -12.791, 6.092], [-13.824, -12.791, 6.092], [-6.093, -9.765, 6.609], [-10.938, -9.765, 6.609], [-7.11, -2.23, 6.325], [-2.265, -2.23, 6.325], [-7.501, -3.582, 5.687], [-2.656, -3.582, 5.687], [-6.986, -11.351, 6.592], [-11.831, -11.351, 6.592], [-4.95, -0.488, 6.599], [-9.795, -0.488, 6.599], [-6.881, -7.408, 6.788], [-11.726, -7.408, 6.788], [-6.114, -2.76, 7.419], [-1.269, -2.76, 7.419], [-9.23, -10.346, 6.568], [-4.385, -10.346, 6.568], [-8.465, -11.621, 6.932], [-13.31, -11.621, 6.932], [-6.434, -4.553, 7.031], [-11.279, -4.553, 7.031], [-8.344, -1.556, 6.93], [-3.499, -1.556, 6.93], [-5.805, -8.182, 7.597], [-10.65, -8.182, 7.597], [-8.067, -6.995, 7.692], [-3.222, -6.995, 7.692], [-6.002, -0.012, 8.04], [-1.157, -0.012, 8.04], [-8.584, -11.942, 8.437], [-13.429, -11.942, 8.437], [-5.961, -5.197, 8.71], [-10.806, -5.197, 8.71], [-9.041, -3.606, 9.437], [-4.196, -3.606, 9.437], [-6.501, -10.238, 9.442], [-11.346, -10.238, 9.442], [-8.364, -7.384, 9.5], [-3.519, -7.384, 9.5], [-5.938, -0.452, 9.506], [-1.093, -0.452, 9.506], [-6.674, -1.775, 9.761], [-1.829, -1.775, 9.761], [-9.314, -8.895, 9.894], [-4.469, -8.895, 9.894], [-7.497, -11.7, 9.899], [-12.342, -11.7, 9.899], [-5.082, -4.771, 9.899], [-9.927, -4.771, 9.899], [-9.314, -0.648, 9.904], [-4.469, -0.648, 9.904], [-6.692, -7.781, 10.139], [-11.534, -7.781, 10.134], [-5.926, -9.087, 10.309], [-10.77, -9.087, 10.312], [-8.361, -2.154, 10.36], [-3.517, -2.153, 10.327], [-6.531, -13.168, 10.345], [-11.376, -13.168, 10.344], [-8.992, -5.907, 10.296], [-4.148, -5.908, 10.3], [-6.002, -4.457, 11.089], [-10.833, -4.449, 11.098], [-8.452, -11.334, 11.405], [-13.335, -11.327, 11.382], [-5.981, -9.493, 11.813], [-10.822, -9.491, 11.817], [-8.352, -2.641, 12.127], [-3.496, -2.757, 12.042], [-6.489, -1.148, 12.877], [-1.71, -1.187, 12.825], [-8.602, -7.702, 12.07], [-3.735, -7.733, 12.047], [-6.01, -4.975, 12.843], [-10.873, -4.945, 12.862], [-8.327, -11.87, 12.854], [-13.186, -11.893, 12.821], [-9.143, -13.134, 13.052], [-13.99, -13.168, 13.003], [-6.94, -6.458, 13.502], [-11.767, -6.475, 13.48], [-4.542, -9.191, 12.912], [-9.408, -9.151, 12.945], [-7.444, -2.267, 13.328], [-2.676, -2.302, 13.272], [-6.875, -12.104, 13.252], [-11.725, -12.098, 13.175], [-9.182, -5.484, 13.328], [-4.326, -5.524, 13.308], [-8.427, -6.817, 13.332], [-3.558, -6.846, 13.303], [-5.916, -13.623, 13.863], [-10.754, -13.559, 13.917], [-8.872, -10.686, 13.73], [-4.056, -10.73, 13.721], [-6.589, -3.524, 13.732], [-1.835, -3.529, 13.776], [-8.235, -1.926, 14.575], [-3.621, -1.883, 14.373], [-8.995, -7.83, 14.381], [-4.121, -7.874, 14.344], [-13.549, -8.08, 16.976], [-10.328, -6.9, 16.867], [-16.601, -5.9, 16.997], [-13.314, -4.86, 16.968], [-13.904, -11.316, 17.004], [-10.713, -10.176, 16.888], [-16.704, -9.153, 16.886], [-14.823, -14.332, 16.416], [-11.035, -13.451, 16.669], [-17.557, -12.261, 16.76], [-14.93, -17.512, 16.92], [-21.458, -16.546, 16.603], [-18.028, -15.543, 16.661], [-15.584, -7.58, 19.765], [-12.27, -6.508, 19.782], [-8.928, -5.486, 19.693], [-15.216, -4.378, 19.664], [-15.915, -10.767, 19.7], [-12.447, -9.794, 19.771], [-9.201, -8.676, 19.506], [-16.414, -13.922, 19.391], [-13.154, -12.936, 19.829], [-19.242, -11.868, 19.678], [-16.726, -17.122, 19.728], [-13.362, -16.17, 19.694], [-19.771, -15.052, 19.842], [-17.41, -7.2, 22.644], [-14.056, -6.134, 22.644], [-10.702, -5.068, 22.644], [-7.348, -4.002, 22.644], [-17.783, -10.397, 22.644], [-14.429, -9.332, 22.644], [-11.075, -8.266, 22.644], [-18.156, -13.595, 22.644], [-14.802, -12.529, 22.644], [-11.448, -11.463, 22.644], [-18.528, -16.793, 22.644], [-15.174, -15.727, 22.644], [-11.82, -14.661, 22.644], [-13.187, -7.91, 25.504], [-9.832, -6.844, 25.504], [-16.168, -5.778, 25.504], [-12.814, -4.713, 25.504], [-13.559, -11.108, 25.504], [-10.205, -10.042, 25.504], [-16.541, -8.976, 25.504], [-13.932, -14.306, 25.504], [-10.578, -13.24, 25.504], [-16.914, -12.174, 25.504], [-14.305, -17.504, 25.504], [-20.64, -16.438, 25.504], [-17.286, -15.372, 25.504]]}, "notes_on_the_results": {"warnings": ["The ceramic's top, from which the height is taken, is at its highest O, and 0.22 Å above the bare face's. Of the atoms in its outer 1 Å, 2 of 10 O have risen by 0.27 to 0.47 Å and 2 of 2 Ga have risen by 0.72 to 0.77 Å. The rest have kept their heights within 0.1 Å.", "Relaxed from where they part, the two sides would give 0.56 J/m². The work to part is less, since a side lies lower when it's relaxed as it was first made."]}, "run_times": ["search of a film's placings with PET-MAD (160 atoms): 134 s on 16 vCPUs (AMD EPYC).", "r²SCAN+rVV10 relaxation of a slab, 6 runs (52 to 160 atoms): 84 to 4,139 s each on 16 vCPUs (AMD EPYC).", "r²SCAN+rVV10 levels of a slab (160 atoms): 144 s on 16 vCPUs (AMD EPYC)."]}